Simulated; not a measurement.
{"formula": "CrFeIr", "space_group": "P-6m2", "property": "magnetocrystalline anisotropy and orbital moments", "method": {"name": "r²SCAN with spin–orbit coupling, in the projected form, by second variation, summed by tetrahedra", "program": "dft", "known_error": "On 20 ferromagnetic metals in our tests, given their measured structures and orders, it had the measured easy direction for 16 and the anisotropy constant within a factor of two for 10, but another order can reverse its sign. r²SCAN has no unique form for spins that can tilt. On 60 random magnets with small cells, in the DFT code but with smearing, older PAW data and coarser k-meshes, the spin–orbit part in its multicollinear form, which we trust less, differed from the projected form's by a median of 21%, and had the other sign for 6. In the projected form, second variation came within 10% of self-consistent runs for 56 of the 58 of those that had both."}, "notes": ["In the calculated order, spins are opposed in all of the Cr–Fe pairs at 2.39 Å and in all of the Cr–Cr pairs at 2.64 Å. The real crystal's pattern can be another.", "With so heavy an element, second variation can be a third off a self-consistent result.", "The anisotropy is for 0 K, and includes the dipolar energy. We haven't tested the orbital moments against measurements.", "The remaining notes are on the crystal's structure and ground state.", "r²SCAN puts the magnetic metals Cr, Fe and Co too low in energy beside many of their compounds, so one that has been made can seem unstable, most of all where that element is among its competing phases.", "r²SCAN can give a metal moments that are too large, or that the real one lacks, and can choose the wrong order.", "r²SCAN's large moments on Cr made several metals' volumes over 5% too large in our tests."], "structure": {"cell": {"a": 4.137, "c": 2.636}, "sites": [["Cr", "1a", 0, 0, 0], ["Fe", "1c", "1/3", "2/3", 0], ["Ir", "1f", "2/3", "1/3", 0.5]], "relaxed_in": "r²SCAN", "starting_structure": "a calculated one from the Alexandria database"}, "values": {"anisotropy_constant_MJ_per_m3": 1.35, "anisotropy_energy_meV_per_magnetic_atom": 0.17, "easy_axis": "c", "direction_is_clear_of_the_k_point_error": true, "orbital_moments_μB": {"spins along c": {"Cr": 0.058, "Fe": 0.085}, "spins along a": {"Cr": 0.019, "Fe": 0.078}}}, "ground_state": {"method": "r²SCAN", "program": "dft", "energy_above_hull_meV_per_atom": 88, "magnetic_order": "antiferromagnetic"}, "notes_on_the_results": {"notes": ["Spin–orbit coupling is added to the collinear state by second variation. In r²SCAN the spin moments within atomic spheres are Cr ±2.53, Fe ±2.85 μB. The magnetic atoms are taken to be those of Cr and Fe.", "The easy axis is c. Spins at right angles to it, along a, cost 0.165 meV per magnetic atom more, so K = 1.35 MJ/m³, to within about 0.12 from the k-points and how they are summed.", "In meV per magnetic atom, the energy along a less that along c is made of +0.158 from spin–orbit coupling in second variation with smearing, −0.002 from removing the smearing and +0.009 from the dipolar fields between the atoms (without a sample's shape). Half the change in each element's spin–orbit energy is Cr +0.120, Fe +0.174, Ir +0.106. That splits what two elements cause together equally between them, and would add up to the first part if second order were exact. Here the shares add up to +0.401, which is far from it, so they are at best a rough guide to which element causes the anisotropy.", "Orbital moments are means over a site's atoms, projected on orthogonalised (Löwdin) atomic orbitals, in second variation, and positive where parallel to the atom's spin.", "The dipolar part is summed over the spin density of the run without spin–orbit coupling. It leaves out each atom's field on itself, taking an atom to be all the points that lie nearest to it. With touching spheres as the atoms, it would be +0.012 meV per magnetic atom, in place of +0.009.", "In its projected form, r²SCAN sees the spin density only along the direction that is being tested, so a tilt of the spins away from that direction has no exchange field.", "By the DFT code's own check, second variation's spin–orbit part may be off even in sign, through terms of higher order in the coupling or too coarse a k-mesh.", "The finest k-mesh has 15,309 points. The directions' energies are summed on it by tetrahedra, which have no smearing but converge more slowly with the k-mesh. The density, the spin and orbital moments and the elements' shares have a Gaussian smearing of 0.1 eV. The PAW data and the cutoff, of 627 eV, are the defaults of the DFT code."]}, "run_times": {"this_property": ["r²SCAN single point (6 atoms, 567 k-points, spin-polarised): 40 s on 4 vCPUs (Intel Xeon).", "NumPy and SciPy, dipolar sum over the spin density: 6 s on 4 vCPUs (Intel Xeon).", "r²SCAN single point with force-theorem magnetic anisotropy, continued from the converged state, 2 runs (6 atoms, 567 k-points, spin-polarised): 6.8 min (4,536-point k-mesh for the non-self-consistent bands) and 13 min (15,309-point k-mesh for the non-self-consistent bands) on 4 vCPUs (Intel Xeon).", "Together these used 81 vCPU-minutes."]}}